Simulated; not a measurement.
{"step": "SiH2I2* → SiHI2* + H*", "face": "NiSi₂(111)", "about": "Part of a network of reactions for the thermal atomic layer deposition of NiSi2 on itself. The slab was cut from the crystal at rev-vdW-DF2's lattice (a = 5.437 Å), and is 10.9 Å thick, with its lowest 50% of atoms held and Si outermost. In rev-vdW-DF2 it had the lowest surface energy of 18 endings of 9 low-index faces that aren't polar, each in its smallest cell, at chemical potentials midway between those of the film's equilibria with its two neighbouring solids. In rev-vdW-DF2's tests of this slab with Cl, CO and an adatom, a finer k-mesh than the energies' moved an energy of adsorption by up to 0.02 eV (2.5%), a wider cell (where the site was the same) by 0.009 eV (1.1%), and more held layers by 0.01 eV (1.2%), where the percentages are of those energies' mean size.", "method": "Plane-wave PAW DFT in our DFT code. rev-vdW-DF2 made the structures and vibrations, from starts that learned potentials proposed, and r²SCAN+rVV10, optB88-vdW and RPBE are single points on those structures. optB88-vdW is close kin to rev-vdW-DF2, so their agreement shows little, and RPBE has no dispersion, so it binds large fragments too weakly. A star marks what is adsorbed. Each fragment is alone in its cell on a clean face, where a film that grows is crowded and rough. Energies are electronic, with no zero-point energy unless they say so. The slab is Ni36Si72, with its lowest 54 atoms held, in a cell of 1.15 nm² by 30 Å, with a dipole correction. Its k-mesh is 2×2 shifted for structures and 3×3 shifted for energies, which are extrapolated from a Gaussian smearing of 0.2 eV. Each energy had a search for lower electronic states. rev-vdW-DF2's also tested for a magnet, and the other methods have spin only where it found one. Wavenumbers are with the slab held still, so by the reduced mass the stretch of a bond to one of its atoms is too low, by up to about half where that atom is much the lighter. Reactants and products are each at their lowest found, and apart, from runs that aren't among those timed here. For a metal complex that any cycle doses, a whole silane, H2, O2, O3 and N2O, that is only among the forms in which it lands from the gas. Free molecules and solids were relaxed in rev-vdW-DF2 too, in cells and meshes of their own, and each method has one cutoff for them and the slab. Atoms count as bonded within 1.22 times the sum of their covalent radii plus 0.1 Å, and hollows of different stacking aren't told apart.", "search": "The learned potential PET-MAD began 18 scans and 40 guesses with the bonds half made, and refined the lowest, which it also tried at 24 other places. Another learned potential climbed from 32 copies of the lowest tops. DFT tried 2 of the lowest paths, and a lower one may exist. Moves between sites and conformers are taken to be faster than the step. One calculator jumped between all these structures, which is the likely cause of any warning on its trajectory's energy.", "known_errors": ["Against 15 barriers of small molecules on Ru, Rh, Ir and NiAl, derived from measurements (three are those of functionals that match molecular beams, one of them RPBE), the mean absolute error was 0.41 eV (46% of the mean size) in rev-vdW-DF2, 0.50 (55%) in r²SCAN+rVV10, 0.35 (39%) in optB88-vdW and 0.16 (18%) in RPBE. On average rev-vdW-DF2 put the 7 from the gas 0.56 eV (77%) too low, the 5 splittings on the surface 0.29 eV (31%) too low and the 3 recombinations 0.28 eV (22%) too high. In rev-vdW-DF2, 29 differences between them of over 0.2 eV (0.87 on average) were 58% off, and 86% had the right sign. So rev-vdW-DF2 missed our pass mark (0.2 eV and 25%, with differences under 50% off and 85% right in sign). RPBE met it. Trends between faces are barely tested. No measured case had a halogen, a precursor or a large ligand, or was on Mo or a silicide.", "A random 162 steps were searched again on PET-MAD alone, about three times as hard and from another seed. In rev-vdW-DF2 its top was over 0.1 eV lower (about 14% of a typical barrier) in 24, and that much higher in 11. Only 10 of the lower ones were converged saddles that lead to the products, and those were at most 0.5 eV lower.", "As a test of the program alone, VASP made r²SCAN+rVV10 single points on the same structures for 1099 steps of smaller fragments without spin. Its barriers differed from our DFT code's by a mean 0.004 eV (0.6% of their mean size), and by at most 0.03."], "outcome": "The top is a saddle that was converged on DFT's forces, with a negative curvature along its mode. DFT relaxations from its two sides gave the structures before and after it. Those could stop at 0.05 eV/Å, so either may be a shelf and no true minimum.", "top_above_the_reactants_eV": {"r²SCAN+rVV10": 0.77, "optB88-vdW": 0.71, "RPBE": 0.76}, "top_above_the_free_molecule_eV": {"r²SCAN+rVV10": 0.23, "optB88-vdW": 0.06, "RPBE": 1.01, "signs": "agree"}, "reaction_energy_eV": {"rev-vdW-DF2": -0.88, "r²SCAN+rVV10": -1.07, "optB88-vdW": -0.87, "RPBE": -0.78, "range": "0.29 eV, 32% of their mean size (0.20 eV without RPBE)", "signs": "agree"}, "rates": {"about": "By transition-state theory, at kT/h over the highest in free energy of the top and the two sides, with no tunnelling, diffusion or count of equivalent paths. Where two fragments meet, a constant is per site, and is to be multiplied by both coverages. The adsorbate's atoms vibrate harmonically on a rigid slab, with imaginary modes and those under 50 cm⁻¹ raised to that, which understates the entropy of what is loosely bound.", "°C": [200, 300, 400], "forward": {"rev-vdW-DF2_zero_point_change_to_the_top_eV": -0.14, "rev-vdW-DF2_prefactor_over_the_top_at_300_°C_per_s": "5.2e+12", "log10_rate_constant_per_s": {"rev-vdW-DF2": [7.0, 8.0, 8.8], "r²SCAN+rVV10": [5.9, 7.1, 8.0], "optB88-vdW": [6.5, 7.7, 8.5], "RPBE": [6.1, 7.3, 8.2], "range": [1.1, 0.9, 0.8], "range_without_RPBE": [1.1, 0.9, 0.8]}}, "backward": {"rev-vdW-DF2_zero_point_change_to_the_top_eV": -0.11, "rev-vdW-DF2_prefactor_over_the_top_at_300_°C_per_s": "1.4e+13", "log10_rate_constant_per_s": {"rev-vdW-DF2": [-2.3, 0.5, 2.4], "r²SCAN+rVV10": [-5.3, -2.1, 0.3], "optB88-vdW": [-2.5, 0.3, 2.2], "RPBE": [-2.1, 0.6, 2.5], "range": [3.2, 2.7, 2.2], "range_without_RPBE": [3.0, 2.6, 2.1]}}, "from_the_gas": {"about": "Of an ideal gas that is trapped at every collision, and then either leaves or takes this step, on 15 sites a nm².", "collisions_per_site_and_s_at_10_Pa": [4800.0, 4400.0, 4000.0], "log10_chance_per_collision": {"rev-vdW-DF2": [-4.7, -4.4, -4.2], "r²SCAN+rVV10": [-5.8, -5.3, -5.0], "optB88-vdW": [-4.0, -3.9, -3.7], "RPBE": [-14.1, -12.2, -10.8], "range": [10.1, 8.3, 7.1], "range_without_RPBE": [1.8, 1.4, 1.3]}}}, "in_rev-vdW-DF2": {"apart": {"SiH2I2*": "no bond to the slab", "H*": "H to 1 Si", "SiHI2*": "Si to 1 Si"}, "along_the_path": {"before": {"eV_against_the_top_on_the_structures_mesh": -0.65, "parting_Si2–H4_Å": 1.49, "bonded": "no bond to the slab"}, "top": {"eV_against_the_top_on_the_structures_mesh": 0.0, "parting_Si2–H4_Å": 1.99, "bonded": "I to 1 Si (×2); H to 1 Si"}, "after": {"eV_against_the_top_on_the_structures_mesh": -0.24, "parting_Si2–H4_Å": 2.93, "bonded": "I to 1 Si (×2); H to 1 Si"}}, "at_the_top": {"bonds_to_the_slab_Å": {"I1–Si(s)": [3.0], "H4–Si(s)": [1.65], "I5–Si(s)": [3.0]}, "own_bonds_Å": {"I1–Si2": 2.58, "Si2–H3": 1.52, "Si2–I5": 2.58}, "bader_charge_e": -0.45, "bader_charges_e": {"I1": -0.36, "Si2": 1.26, "H3": -0.61, "H4": -0.39, "I5": -0.36}, "work_function_eV": {"clean": 4.74, "with_it": 4.55}, "largest_move_of_a_slab_atom_Å": 0.05, "wavenumbers_cm-1": "356i 19 20 21 30 57 71 231 272 316 588 618 631 942 1988", "structure_Å": "I1 0.00 0.00 2.98; Si2 -2.38 -0.99 3.21; H3 -2.47 -0.93 4.73; H4 -3.40 -0.39 1.61; I5 -2.03 -3.54 2.99; Si(s) 0.08 -0.17 -0.01; Si(s) -3.75 -0.18 0.01; Si(s) -1.84 -3.51 -0.01"}}, "notes": ["SiH2I2* is taken as it lands from the gas, with no full bond from its Si to the slab. A form with one may be much lower, and may be the one in which it lands on another face.", "In RPBE the reactant lies above the free molecule at this structure, so that method's rates here mean little."], "run_times": ["a search for a fragment's poses with the learned potential PET-MAD (113 atoms): 579 s on 16 vCPUs (AMD EPYC).", "a search for a step's saddles with the learned potential PET-MAD (113 atoms): 2,642 s on 16 vCPUs (Intel Xeon).", "rev-vdW-DF2 search for a saddle and its ends in our DFT code, with the learned potential PET-MAD choosing the steps, 2 runs (113 atoms): 651 to 701 s each on 16 vCPUs (AMD EPYC).", "rev-vdW-DF2 relaxation of a slab in our DFT code (108 atoms): 33 s on 16 vCPUs (AMD EPYC).", "rev-vdW-DF2 single point on a slab in our DFT code, with a search for lower electronic states, 3 runs (108 to 113 atoms): 26 to 335 s each on 16 vCPUs (AMD EPYC).", "r²SCAN+rVV10 single point on a slab in our DFT code, with a search for lower electronic states, 2 runs (108 to 113 atoms): 154 to 169 s each on 16 vCPUs (AMD EPYC).", "optB88-vdW single point on a slab in our DFT code, with a search for lower electronic states, 2 runs (108 to 113 atoms): 47 to 247 s each on 16 vCPUs (AMD EPYC, Intel Xeon).", "RPBE single point on a slab in our DFT code, with a search for lower electronic states, 2 runs (108 to 113 atoms): 34 to 186 s each on 16 vCPUs (AMD EPYC).", "searches for saddles and their ends with a learned potential, and not DFT (113 atoms): 15 s on one shared H100.", "rev-vdW-DF2 force constants of an adsorbate by finite differences in our DFT code (113 atoms): 546 s on 16 vCPUs (AMD EPYC)."]}